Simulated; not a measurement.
{"formula": "Ti6GaAl5", "space_group": "P2/m", "property": "magnetic moments under pressure", "method": {"name": "r²SCAN, from cells of slightly less and more volume with the shape and atoms relaxed, at 0 K", "program": "dft", "known_error": "In our tests of r²SCAN on three strongly magnetic metals, the net moment's fall with pressure was within 12% of the measured one in two of them, but three times too small in YFe₂, and in 29 crystals whose d ln m/d ln V was 1 or more, another meta-GGA found no magnetic order in half, and typically differed by a factor of two in the rest."}, "notes": ["The remaining notes are on the crystal's structure and ground state.", "r²SCAN can give a metal moments that are too large, or that the real one lacks, and can choose the wrong order."], "caution": "Some of these results are doubtful; see the notes after them.", "values": {"log_moment_slope_with_log_volume": 2.07, "hydrostatic_bulk_modulus_GPa": 120}, "structure": {"cell": {"a": 4.933, "b": 5.631, "c": 6.915, "beta": 91.5}, "sites": [["Ti", "2i", 0, 0.2498, 0], ["Ti", "4o", 0.3315, 0.2496, 0.333], ["Ga", "1d", 0.5, 0, 0], ["Al", "1e", 0.5, 0.5, 0], ["Al", "2m", 0.1688, 0, 0.6651], ["Al", "2n", 0.1691, 0.5, 0.6654]], "relaxed_in": "r²SCAN", "starting_structure": "a guess, made by putting other elements into another crystal's structure, and relaxing or resizing it with learned potentials"}, "ground_state": {"method": "r²SCAN", "program": "dft", "energy_above_hull_meV_per_atom": 3, "magnetic_order": "antiferromagnetic"}, "notes_on_the_results": {"notes": ["With 2% less and more volume (steps of 0.02 in ln V), and the shape and atoms relaxed, in the same magnetic order, the pressure changes by +2.49 and −2.30 GPa, which is a bulk modulus of 120 GPa. Each 1% of volume changes a by 0.34%, b by 0.33% and c by 0.34%, and the angles too.", "The integral of the spin density's size, which is 0.23 μB per atom, changes by −4.23% when squeezed and by +4.04% when stretched, so d ln m/d ln V is 2.07.", "Its elastic constants didn't settle whether the structure is mechanically stable, and these results are for it with its symmetry kept."]}, "run_times": {"this_property": ["r²SCAN relaxation in a fixed cell, 9 runs (24 atoms, 240 k-points, spin-polarised): from 38 s (1 step) to 2.0 min (4 steps) on 16 vCPUs (AMD EPYC), summing to 11 min."]}}